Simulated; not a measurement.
{"formula": "Ca2Au5Si", "space_group": "I4mm", "property": "orbital make-up of the electronic states", "method": {"name": "r²SCAN, with Löwdin's projections of the states", "program": "our DFT code", "known_error": "In our tests on 61 crystals, our DFT code and VASP agreed within 0.05 eV on a centre and 1 point on a share nine times in ten, but another choice of orbitals often changes a share by 10 to 60% of itself, and typically moves a centre by 0.1 eV, or by 0.3 for an early metal's d and 0.7 for a metal's p."}, "notes": ["Our DFT code projects the states on free atoms' orbitals, made orthogonal by Löwdin's method, and our own script averages over energy, so counts and shares are approximate.", "A shell's centre is the mean energy of the middle 80% of its filled states, over all its element's atoms, and its marks are the means around their 10% and 90% points. Its count includes its share of the bonds, so a formally empty shell has one too.", "Energies are from the Fermi level, and states are counted down to −12 eV, or −17 for Si 3p. A shell may have gaps between its marks, so its centre is a mean and needn't be a level. Weight in a distant band can pull a mark far out, and the centre too.", "Densities of states are of both spins, and are converged to about 5%, except beside narrow peaks and in dips. Those at the Fermi level are averaged over about 0.1 eV, so beside a steep edge they take in its tail.", "The empty d shell of Ca is projected on for the shares, and not for the counts.", "The d shell of Ca is wide enough to take in part of the neighbours' states, so its weight at the Fermi level can be too high.", "These states are calculated without spin–orbit coupling, which would split Au 5d."], "caution": "Some of these results are doubtful; see the notes after them.", "structure": {"cell": {"a": 6.154, "c": 9.808}, "sites": [["Ca", "4b", 0, 0.5, 0], ["Au", "2a", 0, 0, 0.0816], ["Au", "8c", 0.2405, 0.2405, 0.2594], ["Si", "2a", 0, 0, 0.845]], "relaxed_in": "r²SCAN", "starting_structure": "a calculated one from the Alexandria database"}, "values": {"filled_shells": {"Au 5d": {"electrons_per_atom": 9.7, "centre_eV": -4.89, "lower_mark_eV": -6.5, "upper_mark_eV": -3.5}, "Si 3p": {"electrons_per_atom": 3.3, "centre_eV": -4.23, "lower_mark_eV": -7.3, "upper_mark_eV": -0.7}}, "states_at_the_fermi_level_per_eV_per_atom": 0.28, "mean_states_per_eV_per_atom_in_ranges_from_the_fermi_level": {"−1.5 to 0 eV": 0.27, "−0.3 to 0 eV": 0.32, "0 to 0.3 eV": 0.27, "0 to 1.5 eV": 0.47}, "shares_at_the_fermi_level_percent": {"Ca 3d": 21, "Si 3p": 16, "Au 5d": 14, "the rest": 50}, "states_at_the_fermi_level_per_eV_per_atom_of_its_element": {"Ca 3d": 0.23, "Au 5d": 0.062, "Si 3p": 0.35}}, "ground_state": {"method": "r²SCAN", "program": "our DFT code", "energy_above_hull_meV_per_atom": 104, "magnetic_order": "none"}, "notes_on_the_results": {"notes": ["Within 1.5 eV of the Fermi level the density of states, per eV and atom and averaged over about 0.1 eV, is highest (0.64) at +1.20 eV. Within 1.5 eV of the Fermi level it is lowest (0.051) at −1.15 eV.", "The rest of the states lies in shells that aren't named, such as most elements' outer s, or in no orbital, as between the atoms. At the Fermi level it is so large that the named shells are a poor description. Most metals' empty p shells aren't projected on, so their neighbours' counts and shares take in part of that weight."]}, "run_times": {"this_property": ["Our DFT code, r²SCAN single point with density of states, 2 runs (8 atoms, 7×7×7 k-mesh, 14×14×14 k-mesh for the density of states): 24 to 29 s each on 16 vCPUs (AMD EPYC).", "Of these, the runs added for the analysis of the shells (methods run: r²SCAN) used 7.7 vCPU-minutes.", "Of these, the runs added for the analysis of the Fermi level (methods run: r²SCAN) used 6.4 vCPU-minutes.", "A calculation may also rest on runs that weren't added for it."]}}